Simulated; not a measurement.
{"subject": "Diffusion of one Nb adatom at a close-packed step of Ir(100)", "series": ["Adatoms at a close-packed step of Ir(100), in which the adatom changes", "Nb adatoms at a close-packed step of metals' fcc (100) faces, in which the substrate's metal changes"], "substrate": "The cell has Ir₈₀ and one adatom, in 10.84 × 12.42 Å at 84°, and is 23.5 Å high. It was cut from the fcc crystal (a = 3.834 Å in r²SCAN+rVV10), with close-packed rows along x, and its lowest 40 atoms are held. The slab is the vicinal (9 1 1) face, whose straight steps have no kinks and lie only four or five rows apart. The clean slab was relaxed in each semilocal method, also from one random shake, which found nothing lower by over 0.02 eV. No other reconstruction was tried, whatever the real face does.", "method": {"r²SCAN+rVV10": "Plane-wave PAW in the DFT code, with a cutoff of 570 eV (the middle of a smooth one), 3 × 3 k-points centred on Γ, Gaussian smearing of 0.15 eV extrapolated to zero, and a dipole correction. Sites and saddles were run without spin, unless a test of each found a lower magnetic state. Each site and saddle is converged to 0.03 eV/Å on DFT's own forces, and each saddle's DFT curvature along its path is negative or nearly zero, unless a doubt says otherwise. Forces had an SCF tolerance of 1e-6 eV an atom, which is looser than the default. Each energy had the default, and the program's search for lower electronic states.", "PBEsol": "Converged in the same way at its own lattice constant (-0.1%), with a cutoff of 420 eV. Its points began at r²SCAN+rVV10's, and it had no search of its own for other sites or paths.", "RPBE": "Converged in the same way at its own lattice constant (+1.4%), with a cutoff of 420 eV. Its points began at r²SCAN+rVV10's, and it had no search of its own for other sites or paths.", "search": "The learned potential PET-MAD-S v1.6.0 and then PET-OMAD-S v1.0.0, corrected to this case's 36 r²SCAN+rVV10 points, proposed the structures. From 25 unlike places it found 5 sites and traced 7 paths between sites, and 3 exchanges with one surface atom, of which DFT followed the lowest if it came within about 0.6 eV of the hops. Every energy here is DFT's, but which sites a saddle joins, and the stability of each point in other directions, rest on that corrected potential.", "left_out": "The energies have no zero-point or thermal part, and no spin–orbit coupling. The cell is neutral, and the surface has no defects but those named."}, "known_errors": ["Against 5 measured barriers along steps, r²SCAN+rVV10's median error is 35% (0.27 eV), and against 10 measured Ehrlich–Schwoebel barriers it is 0.15 eV (120% of their mean size), with 0.68 eV the worst. PBEsol's are 39% and 136%, and RPBE's 30% and 98%. Always guessing the median measured value would err by 18% and 0.05 eV (44%), so both miss our marks. It was noticed afterwards that one measured descent probably counts from a trap at the step's brink. Counted so, r²SCAN+rVV10's median error falls to 0.10 eV (85%), which still misses. Real steps have kinks, at which descent can be easier. On flat faces, mostly of metals, r²SCAN+rVV10's barriers have a median error of 26% against 87 measurements, which misses our mark of 20%.", "Against 26 measured adsorption energies of metal atoms, nearly all on metals, r²SCAN+rVV10's median error is 26% (0.53 eV; always guessing the measured median gives 15%), and it binds too strongly in 21. That misses our mark of 10%.", "A harder search from other starts, begun on another potential, was made for 7 random cases of this sort (1 slower one had not ended, and may do worse). It changed none of 27 barriers by over 0.03 eV, and 1 more had a value in only one of the searches. Rearranged structures are only met by chance, and it met one over 0.1 eV below the usual search's lowest in none of those cases.", "In 4 random cases at steps, one more layer with a finer k-mesh and more vacuum changed barriers by a mean of 0.02 eV (4% of their mean size) and at most 0.05 eV, and adsorption energies by a mean of 0.01 eV (1% or less of their mean size) and at most 0.01 eV. It changed one case's Ehrlich–Schwoebel barriers by more, from +0.09 to -0.06 eV by a hop, and from -0.07 to -0.16 by exchange. Wider terraces weren't tried. "], "meanings": "An adsorption energy is from the clean slab and the free atom, and is negative where the atom binds. The terrace's hop runs along the step, between the first and second rows behind the edge's own. A barrier for descending counts from the lowest site at the brink, or from the terrace's if the brink has none. An Ehrlich–Schwoebel barrier is the descent's saddle less that of the terrace's hop. In an exchange the adatom takes the place of an atom of the edge, and pushes it out to the step's foot. Exchange on the terrace and along the foot isn't covered, though on some (100) faces it is the terrace's easier move.", "energies_eV": {"barrier for hopping on the terrace": {"r²SCAN+rVV10": 1.262, "PBEsol": 1.274, "RPBE": 1.179}, "barrier for hopping along the step's foot": {"r²SCAN+rVV10": 0.971, "PBEsol": 0.967, "RPBE": 0.918}, "barrier for descending by a hop": {"r²SCAN+rVV10": 1.992, "PBEsol": 2.005, "RPBE": 1.793}, "barrier for descending by exchange": {"r²SCAN+rVV10": 1.266, "PBEsol": 1.346, "RPBE": 1.149}, "adsorption energy at the step's foot": {"r²SCAN+rVV10": -8.676, "PBEsol": -9.355, "RPBE": -7.928}}, "agreement_between_methods": ["The barrier for hopping along the step's foot spans 0.053 eV among these 3 methods, or 6% of their mean size.", "The adsorption energy at the step's foot spans 1.427 eV among these 3 methods, or 16% of their mean size.", "Of descent by a hop and descent by exchange, descent by exchange is lower in r²SCAN+rVV10, PBEsol and RPBE.", "They agree on the sign of each energy that more than one of them gives."], "rates_per_second": {"about": "At 25, 100, 250 and 400 °C, for crossing one copy of that saddle from the site that its barrier counts from, by transition-state theory with no tunnelling or recrossing. Every method takes r²SCAN+rVV10's prefactors, which treat the adatom alone, on a held slab, as a quantum harmonic oscillator. The prefactors haven't been checked against measurements, and an error of 0.1 eV in a barrier changes a rate 49-fold at 25 °C and 5.6-fold at 400 °C.", "hopping on the terrace": {"prefactor": "2.7e12, 2.7e12, 2.7e12, 2.8e12 (from vibrations of 4.0, 4.0 and 7.3 THz at the site, and 5.3 and 8.1 THz across the saddle)", "r²SCAN+rVV10": "1.3e-9, 2.5e-5, 1.9e0, 9.8e2", "PBEsol": "8.0e-10, 1.7e-5, 1.5e0, 8.0e2", "RPBE": "3.2e-8, 3.3e-4, 1.2e1, 4.1e3", "fastest_over_slowest": "40, 19, 8.2, 5.1"}, "hopping along the step's foot": {"prefactor": "4.7e12, 4.7e12, 4.7e12, 4.7e12 (from vibrations of 3.9, 4.1 and 7.0 THz at the site, and 3.3 and 7.4 THz across the saddle)", "r²SCAN+rVV10": "1.8e-4, 3.6e-1, 2.1e3, 2.5e5", "PBEsol": "2.1e-4, 4.1e-1, 2.3e3, 2.7e5", "RPBE": "1.4e-3, 1.9e0, 6.7e3, 6.2e5", "fastest_over_slowest": "7.9, 5.2, 3.2, 2.5"}, "descending by a hop": {"prefactor": "2.6e12, 2.6e12, 2.6e12, 2.6e12 (from vibrations of 3.8, 3.9 and 7.4 THz at the site, and 5.2 and 8.0 THz across the saddle)", "r²SCAN+rVV10": "5.5e-22, 3.2e-15, 1.7e-7, 3.2e-3", "PBEsol": "3.3e-22, 2.1e-15, 1.3e-7, 2.5e-3", "RPBE": "1.3e-18, 1.6e-12, 1.4e-5, 9.7e-2", "fastest_over_slowest": "3.8e3, 7.3e2, 1.1e2, 39"}, "descending by exchange": {"prefactor": "2.7e12, 2.7e12, 2.7e12, 2.8e12 (assumed to be that for hopping on the terrace, so these rates may be tenfold off or more)", "r²SCAN+rVV10": "1.1e-9, 2.2e-5, 1.7e0, 9.1e2", "PBEsol": "4.8e-11, 1.8e-6, 3.0e-1, 2.3e2", "RPBE": "1.0e-7, 8.3e-4, 2.3e1, 6.9e3", "fastest_over_slowest": "2.1e3, 4.6e2, 79, 30"}}, "sites_and_saddles_in_r²SCAN+rVV10": {"terrace site": {"nearest_neighbours_A": "2 Ir at 2.49, 2 Ir at 2.50", "distance_beyond_the_edge's_row_A": -4.01, "height_over_the_edge's_row_A": 1.73, "most_displaced_atom_of_the_slab": "Ir, by 0.11 Å", "adatom's_Bader_charge_e": 1.27, "adatom's_Hirshfeld_moment_muB": 0.0, "change_in_the_work_function_eV": -0.85, "atoms_around_the_adatom_A": "Nb 0.00 0.00 0.00; Ir 1.37 1.59 -1.34; Ir -1.38 1.58 -1.34; Ir 1.37 -1.14 -1.75; Ir -1.37 -1.14 -1.75; Ir 0.00 0.49 -3.43"}, "saddle on the terrace": {"energy_over_the_terrace_site_eV": 1.262, "nearest_neighbours_A": "2 Ir at 2.29", "distance_beyond_the_edge's_row_A": -4.02, "height_over_the_edge's_row_A": 1.89, "most_displaced_atom_of_the_slab": "Ir, by 0.18 Å", "adatom's_Bader_charge_e": 1.17, "adatom's_Hirshfeld_moment_muB": 0.0, "change_in_the_work_function_eV": -0.87, "adatom's_rough_share_of_the_motion_along_the_path": 0.96, "atoms_around_the_adatom_A": "Nb 0.00 0.00 0.00; Ir 0.00 -1.21 -1.95; Ir 0.00 1.74 -1.49; Ir -2.70 -1.07 -1.96; Ir 2.70 -1.07 -1.96; Ir -2.70 1.61 -1.57; Ir 2.70 1.61 -1.57; Ir -1.35 0.52 -3.58; Ir 1.36 0.52 -3.58"}, "site at the brink": {"energy_over_the_terrace_site_eV": 0.273, "nearest_neighbours_A": "2 Ir at 2.48, 2 Ir at 2.54", "distance_beyond_the_edge's_row_A": -1.34, "height_over_the_edge's_row_A": 1.73, "most_displaced_atom_of_the_slab": "Ir, by 0.10 Å", "adatom's_Bader_charge_e": 1.23, "adatom's_Hirshfeld_moment_muB": 0.0, "change_in_the_work_function_eV": -0.93, "atoms_around_the_adatom_A": "Nb 0.00 0.00 0.00; Ir 1.37 -1.09 -1.76; Ir -1.37 -1.10 -1.76; Ir 1.36 1.58 -1.46; Ir -1.36 1.58 -1.46; Ir 0.00 0.50 -3.46"}, "saddle of the descent by a hop": {"energy_over_the_terrace_site_eV": 2.265, "nearest_neighbours_A": "2 Ir at 2.28", "distance_beyond_the_edge's_row_A": 0.69, "height_over_the_edge's_row_A": 1.73, "most_displaced_atom_of_the_slab": "Ir, by 0.15 Å", "adatom's_Bader_charge_e": 1.09, "adatom's_Hirshfeld_moment_muB": 0.0, "change_in_the_work_function_eV": -1.13, "adatom's_rough_share_of_the_motion_along_the_path": 0.95, "atoms_around_the_adatom_A": "Nb 0.00 0.00 0.00; Ir 1.46 -0.40 -1.71; Ir -1.45 -0.40 -1.71; Ir 0.00 1.26 -3.24; Ir 1.37 -3.05 -2.16; Ir -1.36 -3.05 -2.16; Ir 0.00 -1.49 -3.77"}, "saddle of the descent by exchange": {"energy_over_the_terrace_site_eV": 1.539, "nearest_neighbours_A": "1 Ir at 2.37, 1 Ir at 2.40, 1 Ir at 2.49", "distance_beyond_the_edge's_row_A": -0.95, "height_over_the_edge's_row_A": 1.43, "most_displaced_atom_of_the_slab": "Ir, by 0.99 Å, with its neighbours 1 Nb at 2.37, 1 Ir at 2.57, 1 Ir at 2.59 Å", "adatom's_Bader_charge_e": 1.29, "adatom's_Hirshfeld_moment_muB": 0.0, "change_in_the_work_function_eV": -0.69, "adatom's_rough_share_of_the_motion_along_the_path": 0.36, "atoms_around_the_adatom_A": "Nb 0.00 0.00 0.00; Ir -1.07 1.98 -0.74; Ir -0.91 -1.55 -1.59; Ir 1.84 1.16 -1.21; Ir 1.82 -1.50 -1.58; Ir 0.46 0.09 -3.21; Ir -3.51 1.22 -1.22; Ir -2.24 0.10 -3.21; Ir 0.46 2.82 -2.72; Ir -3.58 -1.48 -1.61"}, "site at the step's foot": {"nearest_neighbours_A": "1 Ir at 2.51, 1 Ir at 2.52, 1 Ir at 2.55, 1 Ir at 2.56, 1 Ir at 2.76", "distance_beyond_the_edge's_row_A": 2.77, "height_over_the_edge's_row_A": -0.04, "most_displaced_atom_of_the_slab": "Ir, by 0.08 Å", "adatom's_Bader_charge_e": 1.37, "adatom's_Hirshfeld_moment_muB": 0.0, "change_in_the_work_function_eV": -0.49, "atoms_around_the_adatom_A": "Nb 0.00 0.00 0.00; Ir 1.39 -1.08 -1.79; Ir -1.40 -1.08 -1.79; Ir 1.36 1.57 -1.48; Ir -1.37 1.57 -1.48; Ir 0.00 -2.74 -0.34; Ir -0.01 0.53 -3.57; Ir 2.73 -2.77 -0.36; Ir -2.74 -2.77 -0.36"}, "saddle along the step's foot": {"energy_over_the_terrace_site_eV": 0.619, "nearest_neighbours_A": "1 Ir at 2.37, 1 Ir at 2.50, 1 Ir at 2.70, 1 Ir at 2.72", "distance_beyond_the_edge's_row_A": 2.29, "height_over_the_edge's_row_A": 0.3, "most_displaced_atom_of_the_slab": "Ir, by 0.19 Å", "adatom's_Bader_charge_e": 1.32, "adatom's_Hirshfeld_moment_muB": 0.0, "change_in_the_work_function_eV": -0.48, "adatom's_rough_share_of_the_motion_along_the_path": 0.95, "atoms_around_the_adatom_A": "Nb 0.00 0.00 0.00; Ir -0.29 -0.57 -2.28; Ir 1.11 -2.17 -0.59; Ir -0.28 2.06 -1.72; Ir -1.63 -2.10 -0.58; Ir 2.45 -0.52 -2.08; Ir 2.42 2.11 -1.80; Ir -3.02 -0.53 -2.12; Ir -3.00 2.10 -1.81; Ir 1.07 1.07 -3.84; Ir -0.30 -3.27 -2.60"}}, "clean_surface": {"work_function_eV": {"r²SCAN+rVV10": 5.59, "PBEsol": 5.56, "RPBE": 5.28}}, "free_atom": {"moment_muB": {"r²SCAN+rVV10": 5.0, "PBEsol": 5.0, "RPBE": 5.0}, "has_fractional_occupations_in": ["PBEsol"]}, "run_times": ["r²SCAN+rVV10 relaxation of a bulk metal in the DFT code (1 atoms): 12 s on 8 vCPUs (AMD EPYC).", "r²SCAN+rVV10 relaxation of a clean slab (80 atoms): 917 s on 16 vCPUs (AMD EPYC).", "search for sites and paths on the learned potential PET-MAD-S v1.6.0 (81 atoms): 317 s on 8 vCPUs (Intel Xeon).", "r²SCAN+rVV10 single points that steer the search in the DFT code, 6 runs (81 atoms): 11 to 38 s each on one H100.", "search for sites and paths on the learned potential PET-OMAD-S v1.0.0, corrected to the DFT points so far, 4 runs (81 atoms): 130 to 255 s each on 8 vCPUs (AMD EPYC, Intel Xeon).", "r²SCAN+rVV10 points that settle a minimum, and its search for lower states, in the DFT code, 3 runs (81 atoms): 62 to 75 s each on one H100.", "r²SCAN+rVV10 points that settle a saddle, and its search for lower states, in the DFT code, 5 runs (81 atoms): 63 to 134 s each on one H100.", "r²SCAN+rVV10 single point of a clean slab, with the search for lower states, in the DFT code (80 atoms): 865 s on 16 vCPUs (AMD EPYC).", "r²SCAN+rVV10 states of a free atom in the DFT code (1 atoms): 95 s on 8 vCPUs (AMD EPYC).", "r²SCAN+rVV10 single points for the adatom's vibrations in the DFT code, 6 runs (81 atoms): 31 to 41 s each on one H100.", "PBEsol relaxation of a bulk metal in the DFT code (1 atoms): 8 s on 8 vCPUs (AMD EPYC).", "PBEsol relaxation of a clean slab, 2 runs (80 atoms): 46 to 311 s each on 16 vCPUs (AMD EPYC).", "PBEsol single point of a clean slab, with the search for lower states, in the DFT code (80 atoms): 323 s on 16 vCPUs (AMD EPYC).", "PBEsol states of a free atom in the DFT code (1 atoms): 28 s on 8 vCPUs (AMD EPYC).", "PBEsol points that settle a minimum, and its search for lower states, in the DFT code, 3 runs (81 atoms): 29 to 36 s each on one H100.", "PBEsol points that settle a saddle, and its search for lower states, in the DFT code, 5 runs (81 atoms): 35 to 48 s each on one H100.", "RPBE relaxation of a bulk metal in the DFT code (1 atoms): 9 s on 8 vCPUs (AMD EPYC).", "RPBE relaxation of a clean slab, 2 runs (80 atoms): 50 to 303 s each on 16 vCPUs (AMD EPYC).", "RPBE single point of a clean slab, with the search for lower states, in the DFT code (80 atoms): 371 s on 16 vCPUs (AMD EPYC).", "RPBE states of a free atom in the DFT code (1 atoms): 17 s on 8 vCPUs (AMD EPYC).", "RPBE points that settle a minimum, and its search for lower states, in the DFT code, 3 runs (81 atoms): 33 to 42 s each on one H100.", "RPBE points that settle a saddle, and its search for lower states, in the DFT code, 5 runs (81 atoms): 36 to 40 s each on one H100."]}